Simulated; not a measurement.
{"title": "On fluorinated α-Al₂O₃(0001), with 10.2 F per nm², Zn(C₂H₅)₂ hands one C₂H₅ to one Al atom, and leaves with one of the surface's halogen atoms", "sort": "barrier of a ligand exchange", "process": "A model of a step in thermal atomic layer etching. Materials and reagents are varied systematically, so this pair needn't be a known or workable etch.", "equation": "F* + Zn(C₂H₅)₂ → C₂H₅* + ZnF(C₂H₅)", "notation": "A star marks what is bound to the surface. Each gas is the one written molecule, though some would condense or form dimers, as those of Al and Ga do strongly.", "surface": "fluorinated α-Al₂O₃(0001), with 10.2 F per nm². The reacting atom is one of the top Al atoms, chosen for its bonds to F. It starts with 2 O and 2 F as neighbours, of which 1 F is terminal. Only paths that hand the ligand to that atom were searched.", "series": [{"series": "On fluorides and fluorinated surfaces, Zn(C₂H₅)₂ hands one C₂H₅ to a metal atom, and leaves with one of the surface's halogen atoms", "what_changes": "the surface", "here": "fluorinated α-Al₂O₃(0001), with 10.2 F per nm²"}, {"series": "On surfaces of Al₂O₃ that end in a halide, Zn(C₂H₅)₂ hands one C₂H₅ to a metal atom, and leaves with one of the surface's halogen atoms", "what_changes": "the face or the site", "here": "fluorinated α-Al₂O₃(0001), with 10.2 F per nm²"}, {"series": "On fluorinated α-Al₂O₃(0001), with 10.2 F per nm², ZnL₂ hands one L to one Al atom, and leaves with one of the surface's halogen atoms", "what_changes": "the ligand L", "here": "C₂H₅"}], "method": {"slab": "The slab was cut from the bulk crystal, with 4 Al–O₃–Al layers, of which the lowest is held. Some of the top layer's O were each exchanged for two F, at places that were sought with the learned potential PET-MAD and ranked in r²SCAN+rVV10. Its back has the same ending, which is held too. For this record DFT relaxed all but the 42 held atoms of the slab's 154 (Al₅₆O₇₀F₂₈), in a periodic cell of 12.58 by 12.58 Å at 120° (1.37 nm²) that is 27.5 Å high.", "dft": "Plane-wave PAW DFT, with a cutoff of 570 eV (around which the plane waves fade out), the Γ point alone, Gaussian smearing of 0.02 eV and a dipole correction. Each gas is one molecule in a box, at the same cutoff. Structures were converged on r²SCAN+rVV10's own forces, to 0.03 eV/Å unless a doubt says otherwise, by our optimiser, in which a learned potential only chooses the next point. Each energy is then a single point with a search for lower electronic states, magnetic ones included. The values in HSE06-D3(BJ), rev-vdW-DF2, RPBE and ωB97M-V are such single points on r²SCAN+rVV10's structures, and not those methods' own minima or saddles. RPBE has no dispersion term, so can put a state that dispersion binds, as it does a large adsorbed molecule, far too high.", "search": "Paths were searched with the potential PET-MAD (PET-MAD-S 1.6, learned from r²SCAN without spin), with D3(BJ) added. From 30 choices of reacting atoms it relaxed 281 poses with the bonds half made, tried to climb from 54 of them to saddles, and drove the bonds from 20 other starts, and found 35 paths, repeats included. The choices were of these sorts: Zn goes to a terminal F of the same Al atom; Zn goes to a terminal F that isn't bonded to that Al atom; Zn goes to a bridging F of the same Al atom; Zn goes to a bridging F that isn't bonded to that Al atom. 5 of the lowest paths were then tried in DFT. The record gives one that runs downhill from the gas if there is one, and otherwise the lowest, preferring those without side reactions. Each saddle has a negative curvature in DFT, and was followed down on both sides. A lower path, or another reaction altogether, may exist. Any barrier between the gas and the path's start wasn't searched for in DFT. Where a path's products lie above its saddle, it was ranked mostly by their energy in the potential. The potential also searched for deeper bound states, from about 30 starts in which the ligand had already passed.", "zero_point_terms": "They are harmonic, from the vibrations of 20 atoms at and around the reacting bonds, with all the others held.", "warnings": "The optimiser's points go through the program's interface for dynamics, which can warn of a trajectory's energy whenever the search jumps to an unrelated structure. A real change of electronic state at a given structure shows against its single point, and is then listed as a doubt."}, "known_errors": ["This sort missed our check against the temperatures at which chlorosilanes begin to exchange Cl for F on fluoride powders, which tests only an order. Over 14 cases, the path's highest point over the free reagent in r²SCAN+rVV10 put 16 of 22 like pairs (73%) in the measured order, where the mark was 75% and chance gives 50%. No other reagent or sort of surface was tested. Si(CH₃)₄, which doesn't react, lay above SiCl₄ on 5 of the 5 fluorides that have both values, where the mark was 5 of 6. No single step's measured barrier was found.", "A search with twice the effort and another seed led DFT to a highest saddle or a product over 0.1 eV lower in 8 of 28 repeated cases (by up to 1.19 eV), and to another sort of outcome in 3. On bare oxides alone, it found a lower one in 4 of 7. A finer k-mesh changed 14 cases' energies by 0.003 eV on average (0.4% of their mean size), and by at most 0.01.", "Molecules and crystals passed our check of the changes between like cases, against measured or tabulated enthalpies, which include the vibrations that these energies lack. r²SCAN+rVV10's mean errors, with their shares of the enthalpies' mean size, were 0.17 eV (5%) for 19 sublimations of halides, 0.10 eV (9%) for 13 gaseous dimers and adducts, 0.31 eV (33%) for 9 gas reactions that each exchange two to four F for Cl (half of it from InF₃ alone) and 0.33 eV (35%) for 4 reactions that form gaseous acetylacetonates. In the first two groups its values mostly lie above the enthalpies. On r²SCAN+rVV10's structures the four shares were 4, 8, 50 and 52% in HSE06-D3(BJ); 11, 10, 39 and 46% in rev-vdW-DF2; 43, 42, 41 and 53% in RPBE; 4, 5, 35 and 24% in ωB97M-V.", "Energies are electronic ones, extrapolated to no smearing, with no zero-point, thermal or entropy terms and no spin–orbit coupling. They hold for this slab and coverage, and the slab's size wasn't varied for this case."], "reacting_bonds": {"site_and_mechanism": "Zn goes to a terminal F of the same Al atom", "bonds_to_form": ["C156–Al144", "Zn155–F153"], "bonds_to_break": ["Zn155–C156"], "bonds_free_to_break_or_stay": ["F153–Al144"]}, "outcome": "One saddle was found on the path. This path's largest rise is from intermediate 1 to the products apart. Off this path, a larger rise is the leaving molecule's desorption (with any later settling of the surface), after the exchange, from the most strongly bound state that a separate search found.", "values": [{"quantity": "barrier", "definition": "The energy of the saddle less that of intermediate 1.", "eV": {"r²SCAN+rVV10": 0.06, "HSE06-D3(BJ)": 0.04, "rev-vdW-DF2": 0.05, "RPBE": -0.05, "ωB97M-V": 0.04}, "agreement": "The slab's 4 methods with dispersion span 0.02 eV. RPBE, without dispersion, has the opposite sign to r²SCAN+rVV10.", "zero_point_term_to_add_eV": {"r²SCAN+rVV10": -0.02}}, {"quantity": "saddle's energy from the gas", "definition": "The energy of the saddle less that of the reactants apart. It's negative where the saddle lies below the gas's level.", "eV": {"r²SCAN+rVV10": -0.75, "HSE06-D3(BJ)": -0.73, "rev-vdW-DF2": -0.45, "RPBE": 0.45, "ωB97M-V": -0.7}, "agreement": "The slab's 4 methods with dispersion agree on the sign, and span 0.30 eV, or 40% of r²SCAN+rVV10's value. RPBE, without dispersion, has the opposite sign to r²SCAN+rVV10.", "zero_point_term_to_add_eV": {"r²SCAN+rVV10": 0.03}}, {"quantity": "reverse barrier", "definition": "The energy of the saddle less that of the path's end.", "eV": {"r²SCAN+rVV10": 0.04, "HSE06-D3(BJ)": 0.05, "rev-vdW-DF2": 0.09, "RPBE": 0.09, "ωB97M-V": 0.08}, "agreement": "The slab's 4 methods with dispersion span 0.05 eV.", "zero_point_term_to_add_eV": {"r²SCAN+rVV10": -0.02}}, {"quantity": "largest rise", "definition": "Each method's own largest rise from one state to a later one, between the reactants and the products, among the path's states that it calculated. In r²SCAN+rVV10 it's from intermediate 1 to the products apart.", "eV": {"r²SCAN+rVV10": 1.25, "HSE06-D3(BJ)": 1.13, "rev-vdW-DF2": 0.91, "RPBE": 0.57, "ωB97M-V": 1.16}, "agreement": "The slab's 4 methods with dispersion span 0.34 eV, or 27% of r²SCAN+rVV10's value.", "zero_point_term_to_add_eV": {"r²SCAN+rVV10": -0.04}}, {"quantity": "adsorption energy", "definition": "The energy of intermediate 1 less that of the reactants apart. It's negative where the gas binds, before it reacts. Only places near the reacting sites were searched.", "eV": {"r²SCAN+rVV10": -0.81, "HSE06-D3(BJ)": -0.77, "rev-vdW-DF2": -0.51, "RPBE": 0.5, "ωB97M-V": -0.74}, "agreement": "The slab's 4 methods with dispersion agree on the sign, and span 0.30 eV, or 37% of r²SCAN+rVV10's value. RPBE, without dispersion, has the opposite sign to r²SCAN+rVV10.", "zero_point_term_to_add_eV": {"r²SCAN+rVV10": 0.04}}, {"quantity": "reaction energy", "definition": "The energy of the products apart less that of the reactants apart. It's negative where the step releases energy. The surface after was relaxed from this path's end, and may not be in its lowest form.", "eV": {"r²SCAN+rVV10": 0.44, "HSE06-D3(BJ)": 0.35, "rev-vdW-DF2": 0.37, "RPBE": 0.57, "ωB97M-V": 0.38}, "agreement": "The slab's 4 methods with dispersion agree on the sign, and span 0.09 eV, or 20% of r²SCAN+rVV10's value. RPBE, without dispersion, has the same sign as r²SCAN+rVV10.", "zero_point_term_to_add_eV": {"r²SCAN+rVV10": 0.01}}, {"quantity": "reaction energy before anything leaves", "definition": "The energy of the path's end less that of the reactants apart.", "eV": {"r²SCAN+rVV10": -0.79, "HSE06-D3(BJ)": -0.78, "rev-vdW-DF2": -0.54, "RPBE": 0.36, "ωB97M-V": -0.78}, "agreement": "The slab's 4 methods with dispersion agree on the sign, and span 0.25 eV, or 32% of r²SCAN+rVV10's value. RPBE, without dispersion, has the opposite sign to r²SCAN+rVV10.", "zero_point_term_to_add_eV": {"r²SCAN+rVV10": 0.04}}, {"quantity": "desorption energy of what leaves", "definition": "The energy of the products apart less that of the path's end. It includes the surface's relaxation afterwards, and no barrier to it was searched for.", "eV": {"r²SCAN+rVV10": 1.23, "HSE06-D3(BJ)": 1.13, "rev-vdW-DF2": 0.91, "RPBE": 0.21, "ωB97M-V": 1.16}, "agreement": "The slab's 4 methods with dispersion agree on the sign, and span 0.32 eV, or 26% of r²SCAN+rVV10's value. RPBE, without dispersion, has the same sign as r²SCAN+rVV10.", "zero_point_term_to_add_eV": {"r²SCAN+rVV10": -0.04}}, {"quantity": "energy of the deepest bound state that a separate search found", "definition": "From the reactants apart. The potential proposed it, and DFT relaxed it. The way into it wasn't calculated. In it the exchange is done, and the molecule that is to leave is still adsorbed. It has the bonds Al144–C156 1.93, Al145–F153 1.78, F152–Zn155 2.23, F153–Zn155 1.89 and Zn155–C163 1.91 Å.", "eV": {"r²SCAN+rVV10": -1.55, "HSE06-D3(BJ)": -1.54, "rev-vdW-DF2": -1.23, "RPBE": -0.24, "ωB97M-V": -1.56}, "agreement": "The slab's 4 methods with dispersion agree on the sign, and span 0.33 eV, or 21% of r²SCAN+rVV10's value. RPBE, without dispersion, has the same sign as r²SCAN+rVV10."}, {"quantity": "rise from that state", "definition": "The energy of the leaving gas and the surface after the step, less that state's. It is the leaving molecule's desorption (with any later settling of the surface), after the exchange, from the most strongly bound state that a separate search found. It matters only if the molecule reaches that state. The other values count from the path's own states.", "eV": {"r²SCAN+rVV10": 1.99, "HSE06-D3(BJ)": 1.89, "rev-vdW-DF2": 1.6, "RPBE": 0.81, "ωB97M-V": 1.94}, "agreement": "The slab's 4 methods with dispersion span 0.39 eV, or 20% of r²SCAN+rVV10's value."}], "rate_constants": {"about": "log₁₀ of rates in s⁻¹ over one saddle at one site, by harmonic transition-state theory. Each takes its method's energies, and r²SCAN+rVV10's quantum vibrations of the atoms that the zero-point terms cover, with those under 50 cm⁻¹ raised to that. The spread is that of the methods with dispersion. It isn't the whole error, since tunnelling, other paths, anharmonic motion and the other atoms' entropy are left out. None is given where a barrier is too low for the theory, or from a molecule that the method binds by under 3kT. They haven't been checked against measurements, and aren't rates of growth or etching.", "tables": [{"of": "From the gas over the saddle. It's for a free site and an ideal gas at 1 Torr, and holds while adsorbed molecules mostly desorb again. None is given where they would mostly fill the site. The products lie above this saddle, so the whole step can be far slower.", "rates": [{"celsius": 150, "log10_per_second": {"r²SCAN+rVV10": null, "HSE06-D3(BJ)": null, "rev-vdW-DF2": 4.6, "RPBE": -6.2, "ωB97M-V": null}}, {"celsius": 250, "log10_per_second": {"r²SCAN+rVV10": null, "HSE06-D3(BJ)": null, "rev-vdW-DF2": 3.7, "RPBE": -5.0, "ωB97M-V": null}}, {"celsius": 350, "log10_per_second": {"r²SCAN+rVV10": null, "HSE06-D3(BJ)": null, "rev-vdW-DF2": 3.2, "RPBE": -4.1, "ωB97M-V": null}}]}, {"of": "Backwards from the path's end over the saddle. The molecule can desorb instead, so this doesn't rank gases by how readily they react.", "rates": [{"celsius": 150, "log10_per_second": {"r²SCAN+rVV10": null, "HSE06-D3(BJ)": 11.8, "rev-vdW-DF2": 11.4, "RPBE": 11.4, "ωB97M-V": 11.5}}, {"celsius": 250, "log10_per_second": {"r²SCAN+rVV10": null, "HSE06-D3(BJ)": 11.9, "rev-vdW-DF2": 11.6, "RPBE": 11.5, "ωB97M-V": 11.6}}, {"celsius": 350, "log10_per_second": {"r²SCAN+rVV10": null, "HSE06-D3(BJ)": 12.0, "rev-vdW-DF2": 11.7, "RPBE": 11.7, "ωB97M-V": 11.7}}]}]}, "notes": ["Where two minima follow each other on the path, the saddle between them wasn't located. They can differ in conformation or in bonding."], "states": {"about": "All of these are r²SCAN+rVV10's, unless a key names another method. An atom's number is its place in the cell, and a bonded neighbour is any atom within about 1.3 times the sum of the covalent radii, which at a saddle can be a mere contact. Energies count from the surface before the step, with any arriving gas far away. An imaginary wavenumber is from DFT's curvature along a direction that the optimiser's model gave, so its size is a lower limit. A slab's gap and edges are those of the whole thin slab at its k-points, surface states and underside included, so they aren't the material's own. Where a molecule has no bound empty level, its LUMO is a state of its box. The dipole is the whole cell's, and is positive where its positive end is on top.", "in_order": [{"state": "the surface before the step", "is": "a minimum", "lengths_Å": {"F153–Al144": 1.63}, "bonded_neighbours_Å": {"Al144": "F153 1.63, F137 1.87, O130 1.75, O125 1.75", "F153": "Al144 1.63"}, "bader_charges_e": {"Al144": 2.6, "F153": -0.86}, "gap_eV": {"r²SCAN+rVV10": 6.53, "HSE06-D3(BJ)": 7.62}, "band_edges_from_the_vacuum_eV": {"r²SCAN+rVV10": {"highest_filled": -10.26, "lowest_empty": -3.73}, "HSE06-D3(BJ)": {"highest_filled": -11.18, "lowest_empty": -3.56}}, "dipole_e_Å": -0.01}, {"state": "the arriving gas", "is": "a molecule of ZnC₄H₁₀", "lengths_Å": {"Zn155–C156": 1.93}, "bonded_neighbours_Å": {"Zn155": "C156 1.93, C163 1.93", "C156": "H158 1.10, H159 1.10, C157 1.53, Zn155 1.93"}, "bader_charges_e": {"Zn155": 0.78, "C156": -0.31}, "homo_lumo_gap_eV": {"r²SCAN+rVV10": 5.2, "HSE06-D3(BJ)": 5.56}}, {"state": "the path's start", "is": "a minimum", "energy_eV": -0.52, "lengths_Å": {"C156–Al144": 3.47, "Zn155–F153": 2.55, "Zn155–C156": 1.94, "F153–Al144": 1.64}}, {"state": "intermediate 1", "is": "a minimum", "energy_eV": -0.81, "lengths_Å": {"C156–Al144": 2.12, "Zn155–F153": 2.25, "Zn155–C156": 2.07, "F153–Al144": 1.71}, "bonded_neighbours_Å": {"Al144": "F153 1.71, O130 1.78, O125 1.79, C156 2.12", "F153": "Al144 1.71, Zn155 2.25", "Zn155": "C163 1.92, C156 2.07, F153 2.25", "C156": "H158 1.09, H159 1.10, C157 1.55, Zn155 2.07, Al144 2.12"}, "bader_charges_e": {"Al144": 2.56, "F153": -0.87, "Zn155": 0.91, "C156": -0.74}, "gap_eV": {"r²SCAN+rVV10": 4.43, "HSE06-D3(BJ)": 5.12}, "dipole_e_Å": 0.97, "other_bonds_since_the_reactants": "F137–Al144 parted"}, {"state": "the saddle", "is": "a saddle", "energy_eV": -0.75, "lengths_Å": {"C156–Al144": 2.01, "Zn155–F153": 1.95, "Zn155–C156": 2.4, "F153–Al144": 1.77}, "angles_deg": {"Zn155–C156–Al144": 78, "F153–Al144–C156": 92, "C156–Zn155–F153": 77, "Al144–F153–Zn155": 97}, "imaginary_wavenumber_per_cm": 32, "bonded_neighbours_Å": {"Al144": "F153 1.77, O130 1.78, O125 1.79, C156 2.01", "F153": "Al144 1.77, Zn155 1.95", "Zn155": "C163 1.92, C156 2.40, F153 1.95", "C156": "H158 1.09, H159 1.10, C157 1.55, Al144 2.01, Zn155 2.40"}, "bader_charges_e": {"Al144": 2.54, "F153": -0.84, "Zn155": 0.98, "C156": -0.74}, "gap_eV": {"r²SCAN+rVV10": 4.8, "HSE06-D3(BJ)": 5.5}, "dipole_e_Å": 1.12, "other_bonds_since_the_reactants": "F137–Al144 parted"}, {"state": "the path's end", "is": "a minimum", "energy_eV": -0.79, "lengths_Å": {"C156–Al144": 1.96, "Zn155–F153": 1.88, "Zn155–C156": 3.2, "F153–Al144": 1.83}, "bonded_neighbours_Å": {"Al144": "O130 1.79, O125 1.82, F153 1.83, C156 1.96", "F153": "Al144 1.83, Zn155 1.88", "Zn155": "F153 1.88, C163 1.91", "C156": "H158 1.09, H159 1.10, C157 1.54, Al144 1.96"}, "bader_charges_e": {"Al144": 2.53, "F153": -0.83, "Zn155": 1.01, "C156": -0.69}, "gap_eV": {"r²SCAN+rVV10": 4.45, "HSE06-D3(BJ)": 5.37}, "dipole_e_Å": 1.12, "other_bonds_since_the_reactants": "F137–Al144 parted"}, {"state": "the surface after the step", "is": "a minimum", "lengths_Å": {"C156–Al144": 1.92}, "bonded_neighbours_Å": {"Al144": "O130 1.77, O125 1.78, C156 1.92, F137 1.94", "C156": "H158 1.10, H159 1.10, C157 1.54, Al144 1.92"}, "bader_charges_e": {"Al144": 2.5, "C156": -0.75}, "gap_eV": {"r²SCAN+rVV10": 4.7, "HSE06-D3(BJ)": 5.57}, "band_edges_from_the_vacuum_eV": {"r²SCAN+rVV10": {"highest_filled": -7.93, "lowest_empty": -3.23}, "HSE06-D3(BJ)": {"highest_filled": -8.61, "lowest_empty": -3.04}}, "dipole_e_Å": 0.37}, {"state": "the leaving gas", "is": "a molecule of ZnC₂H₅F", "lengths_Å": {"Zn155–F153": 1.74}, "bonded_neighbours_Å": {"F153": "Zn155 1.74", "Zn155": "F153 1.74, C163 1.90"}, "bader_charges_e": {"F153": -0.73, "Zn155": 0.99}, "homo_lumo_gap_eV": {"r²SCAN+rVV10": 6.21, "HSE06-D3(BJ)": 6.73}}]}, "structures": {"about": "Positions in Å of the reacting groups and the atoms that hold them, with the vacuum along +z. The minima and saddles are r²SCAN+rVV10's. The slab is periodic in its plane, so two bonded atoms may be printed a cell apart.", "the path's start": "O125 6.87 0.41 14.74; O130 4.08 -0.02 14.78; F137 5.05 2.58 14.76; Al144 5.38 0.89 15.52; F153 5.48 1.43 17.06; Zn155 3.86 0.31 18.68; C156 4.90 -1.25 18.20; C157 6.31 -1.16 18.81; H158 4.97 -1.34 17.10; H159 4.41 -2.18 18.52; H160 6.27 -1.12 19.90; H161 6.84 -0.25 18.49; H162 6.93 -2.02 18.55; C163 2.93 1.92 19.20; C164 3.39 3.19 18.47; H165 3.07 2.05 20.27; H166 1.85 1.78 19.06; H167 3.31 3.08 17.38; H168 4.43 3.43 18.68; H169 2.79 4.06 18.74", "the saddle": "O125 6.84 0.42 14.78; O130 4.07 -0.07 14.79; F137 5.10 2.69 14.64; Al144 5.40 0.51 15.83; F153 4.68 1.82 16.80; Zn155 3.88 0.69 18.17; C156 5.80 -0.57 17.48; C157 6.55 0.21 18.58; H158 6.52 -1.29 17.07; H159 5.07 -1.26 17.93; H160 5.92 0.92 19.15; H161 7.35 0.82 18.16; H162 6.99 -0.45 19.32; C163 2.52 0.38 19.49; C164 2.20 1.60 20.35; H165 2.86 -0.47 20.09; H166 1.65 0.05 18.93; H167 1.85 2.43 19.75; H168 3.06 1.94 20.93; H169 1.41 1.35 21.07", "the path's end": "O125 6.82 0.42 14.76; O130 4.06 -0.08 14.78; F137 5.10 2.70 14.65; Al144 5.37 0.49 15.86; F153 4.42 1.77 16.75; Zn155 3.17 1.21 18.03; C156 5.79 -0.54 17.48; C157 6.32 0.31 18.66; H158 6.55 -1.29 17.25; H159 4.93 -1.13 17.82; H160 5.59 1.05 19.01; H161 7.22 0.86 18.39; H162 6.57 -0.31 19.52; C163 2.16 0.49 19.49; C164 1.50 1.55 20.36; H165 2.84 -0.15 20.05; H166 1.42 -0.16 19.01; H167 0.83 2.20 19.79; H168 2.23 2.19 20.86; H169 0.90 1.07 21.14", "the deeper bound state": "O125 6.87 0.42 14.73; O130 4.08 -0.05 14.77; F137 5.04 2.58 14.79; Al144 5.37 0.86 15.57; Al145 0.91 2.10 15.79; F152 1.59 -1.91 17.07; F153 0.96 0.70 16.88; Zn155 0.25 -0.50 18.16; C156 5.38 1.21 17.47; C157 4.07 1.78 18.02; H158 6.21 1.91 17.67; H159 5.65 0.29 18.01; H160 3.24 1.08 17.88; H161 3.78 2.72 17.53; H162 4.14 2.00 19.09; C163 -0.60 -1.35 19.64; C164 -1.04 -2.77 19.27; H165 -1.45 -0.73 19.92; H166 0.11 -1.36 20.47; H167 -0.21 -3.40 18.97; H168 -1.76 -2.77 18.45; H169 -1.53 -3.25 20.12"}, "run_times": ["search for a molecule's low forms with the learned potential OrbMol-v2, 2 runs (9 to 15 atoms): 17 to 43 s each on 8 vCPUs (AMD EPYC, Intel Xeon).", "search for the step's paths with the learned potential PET-MAD and D3(BJ) (169 atoms): 6,337 s on 16 vCPUs (Intel Xeon).", "r²SCAN+rVV10 relaxation, with the learned potential PET-MAD choosing the steps, 12 runs (154 to 169 atoms): 85 to 509 s each on 16 vCPUs (AMD EPYC, Intel Xeon).", "r²SCAN+rVV10 single point, with a search for lower electronic states, 15 runs (154 to 169 atoms): 59 to 235 s each on 16 vCPUs (AMD EPYC, AMD EPYC 9755, Intel Xeon, Intel Xeon 6975P-C, Intel Xeon Platinum 8259CL).", "r²SCAN+rVV10 relaxation of a molecule in the DFT code, with the learned potential PET-MAD choosing the steps, 3 runs (9 to 15 atoms): 20 to 74 s each on 8 vCPUs (AMD EPYC, Intel Xeon).", "r²SCAN+rVV10 single point of a molecule in the DFT code, with a search for lower electronic states, 5 runs (9 to 15 atoms): 27 to 74 s each on 8 vCPUs (AMD EPYC, Intel Xeon).", "r²SCAN+rVV10 search for saddles and their ends in the DFT code, with the learned potential PET-MAD choosing the steps (169 atoms): 3,938 s on 16 vCPUs (Intel Xeon).", "rev-vdW-DF2 single point of a molecule in the DFT code, with a search for lower electronic states, 4 runs (9 to 15 atoms): 27 to 61 s each on 8 vCPUs (AMD EPYC, Intel Xeon).", "RPBE single point of a molecule in the DFT code, with a search for lower electronic states, 4 runs (9 to 15 atoms): 13 to 46 s each on 8 vCPUs (AMD EPYC, Intel Xeon).", "HSE06-D3(BJ) single point of a molecule in the DFT code, with a search for lower electronic states, 2 runs (9 to 15 atoms): 55 to 109 s each on 8 vCPUs (Intel Xeon).", "ωB97M-V single point of a molecule in the DFT code, with a search for lower electronic states, 2 runs (9 to 15 atoms): 152 to 236 s each on 8 vCPUs (Intel Xeon).", "rev-vdW-DF2 single point, with a search for lower electronic states, 4 runs (154 to 169 atoms): 57 to 142 s each on 16 vCPUs (AMD EPYC, Intel Xeon).", "RPBE single point, with a search for lower electronic states, 4 runs (154 to 169 atoms): 25 to 113 s each on 16 vCPUs (AMD EPYC, Intel Xeon).", "HSE06-D3(BJ) single point, with a search for lower electronic states, 2 runs (154 atoms): 15 to 18 s each on one H200.", "ωB97M-V single point, with a search for lower electronic states, 2 runs (154 atoms): 22 to 31 s each on one H200.", "rev-vdW-DF2 single points on 4 structures in the DFT code, with a search for lower electronic states (169 atoms): 256 s on 16 vCPUs (AMD EPYC).", "RPBE single points on 4 structures in the DFT code, with a search for lower electronic states (169 atoms): 191 s on 16 vCPUs (AMD EPYC).", "HSE06-D3(BJ) single points on 4 structures in the DFT code, with a search for lower electronic states (169 atoms): 76 s on one H100.", "ωB97M-V single points on 4 structures in the DFT code, with a search for lower electronic states (169 atoms): 151 s on one H100.", "r²SCAN+rVV10 force constants by finite differences in the DFT code, 5 runs (154 to 169 atoms): 257 to 4,018 s each on 16 vCPUs (AMD EPYC, Intel Xeon).", "r²SCAN+rVV10 force constants by finite differences in the DFT code, 2 runs (9 to 15 atoms): 361 to 1,008 s each on 8 vCPUs (Intel Xeon).", "search for bound states with the learned potential PET-MAD and D3(BJ) (169 atoms): 559 s on 16 vCPUs (AMD EPYC).", "HSE06-D3(BJ) single point, with a search for lower electronic states (169 atoms): 28 s on one H100.", "ωB97M-V single point, with a search for lower electronic states (169 atoms): 37 s on one H100.", "search for low forms with the learned potential PET-MAD and D3(BJ) (160 atoms): 2,305 s on 16 vCPUs (AMD EPYC).", "HSE06-D3(BJ) single point, with a search for lower electronic states (160 atoms): 393 s on 16 vCPUs (Intel Xeon).", "ωB97M-V single point, with a search for lower electronic states (160 atoms): 992 s on 16 vCPUs (AMD EPYC).", "r²SCAN+rVV10 relaxation of a molecule in the DFT code, with the learned potential OrbMol-v2 choosing the steps, 2 runs (9 to 15 atoms): 21 s each on 16 vCPUs (AMD EPYC).", "HSE06-D3(BJ) single point of a molecule in the DFT code, with a search for lower electronic states, 2 runs (9 to 15 atoms): 10 to 13 s each on one H200.", "ωB97M-V single point of a molecule in the DFT code, with a search for lower electronic states, 2 runs (9 to 15 atoms): 15 to 20 s each on one H200."]}